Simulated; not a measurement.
{"formula": "La3PtCu", "space_group": "C2/m", "property": "Bader charges", "method": {"name": "r²SCAN, with Bader's analysis of the density", "program": "our DFT code", "known_error": "In our tests on over 100 crystals, our DFT code's and VASP's mean charges of an element differed by 0.01 e in the median, and by about 0.3 e at most, in perchlorates, where our DFT code's match a calculation with all the electrons."}, "notes": ["Sites are numbered by element in the order of the structure's list, and are given only where an element's atoms differ by 0.05 e or more.", "A Bader charge is not an oxidation state: in a salt it's usually smaller, and in an alloy it also counts how the atoms share the space.", "Our own script averages the atoms' charges, and gives any maximum of the density on a bond between two like atoms of a non-metal or metalloid to those atoms.", "Electrons between the atoms, as in an electride, count as an atom's unless the density has a maximum there.", "The values leave out spin–orbit coupling."], "caution": "The crystal's structure or ground state is in some doubt; see the notes after the results.", "structure": {"cell": {"a": 20.572, "b": 4.044, "c": 6.983, "beta": 99.85}, "sites": [["La", "4i", 0.0078, 0, 0.2506], ["La", "4i", 0.1802, 0, 0.1165], ["La", "4i", 0.3655, 0, 0.398], ["Pt", "4i", 0.4221, 0, 0.9804], ["Cu", "4i", 0.2383, 0, 0.5942]], "relaxed_in": "r²SCAN", "starting_structure": "a calculated one from the Alexandria database"}, "values": {"mean_charges_e": {"La": 0.99, "Pt": -1.88, "Cu": -1.1}, "charges_of_unlike_sites_e": {"La1": 0.82, "La2": 1.25, "La3": 0.91}, "mean_basin_volumes_Å3": {"La": 28.7, "Pt": 32.4, "Cu": 24.6}}, "ground_state": {"method": "r²SCAN", "program": "our DFT code", "energy_above_hull_meV_per_atom": 70, "magnetic_order": "ferromagnetic", "kind_of_order_is_decided_in_this_method": false}, "notes_on_the_results": {"notes": ["The remaining notes are on the crystal's structure and ground state.", "The magnetic order is undecided, since the lowest states are too close to rank with confidence. DFT often gives a metal weak moments that the real one lacks, so this one's may not be real."]}, "run_times": {"this_property": ["Our DFT code, r²SCAN single point with Bader charges (10 atoms, 336 k-points, spin-polarised): 93 s on 16 vCPUs (AMD EPYC)."]}}